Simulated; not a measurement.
{"formula": "ZrGeSe3S", "space_group": "Cmc2_1", "property": "electric field gradients and quadrupole couplings", "method": {"name": "r²SCAN+rVV10", "program": "dft", "known_error": "In our tests on 74 crystals, 83 quadrupole couplings of various elements lay typically 10% from the measured ones, and within 25% four times in five, though small ones can be far off."}, "notes": ["The gradients are for atoms at rest. Vzz is the tensor's principal value of largest size. A coupling is the size of eQVzz/h, for the isotope's tabulated quadrupole moment Q (Stone, IAEA, INDC(NDS)-0833, 2021). A site's number counts its element's sites in the structure's order."], "caution": "The crystal's structure or ground state is in some doubt; see the notes after the results.", "values": {"sites": {"Zr": {"Vzz_1e21_V_per_m2": -2.5, "asymmetry": 0.48, "isotope": "91Zr", "quadrupole_coupling_size_MHz": 10.7, "highest_NQR_line_MHz": 3.07}, "Ge": {"Vzz_1e21_V_per_m2": -13.4, "asymmetry": 0.05, "isotope": "73Ge", "quadrupole_coupling_size_MHz": 63.3, "highest_NQR_line_MHz": 10.5}, "Se1": {"Vzz_1e21_V_per_m2": -20.3, "asymmetry": 0.67}, "Se2": {"Vzz_1e21_V_per_m2": 18.0, "asymmetry": 0.05}, "Se3": {"Vzz_1e21_V_per_m2": 54.7, "asymmetry": 0.02}, "S": {"Vzz_1e21_V_per_m2": 19.9, "asymmetry": 0.11, "Vzz_axis": "towards a neighbouring Se", "isotope": "33S", "quadrupole_coupling_size_MHz": 33.4, "highest_NQR_line_MHz": 16.7}}}, "structure": {"cell": {"a": 3.7, "b": 14.892, "c": 10.46}, "sites": [["Zr", "4a", 0, 0.1506, 0], ["Ge", "4a", 0, 0.2769, 0.2042], ["Se", "4a", 0, 0.1158, 0.7324], ["Se", "4a", 0, 0.2228, 0.4255], ["Se", "4a", 0, 0.4842, 0.4804], ["S", "4a", 0, 0.4042, 0.6603]], "relaxed_in": "r²SCAN+rVV10", "starting_structure": "a calculated one from the Open Quantum Materials Database"}, "ground_state": {"method": "r²SCAN+rVV10", "program": "dft", "energy_above_hull_meV_per_atom": 52, "magnetic_order": "none"}, "notes_on_the_results": {"notes": ["Among the atoms of S, Vzz lies along 2 different directions.", "By Löwdin's projections, S's p orbital along the axis of Vzz holds 1.12 electrons, and the two across it 1.61 each on average. These counts move charge from anions to cations, so they compare only between sites with like neighbours, and to about 0.03 electron. In our tests such counts followed large changes of a gradient, but not always those of about 10%.", "The remaining notes are on the crystal's structure and ground state.", "At its size, the gap in r²SCAN+rVV10 is typically 20 to 40% too narrow, by our tests, and can be under half the real one."]}, "run_times": {"this_property": ["r²SCAN+rVV10 single point with electric field gradients (12 atoms, 144 k-points): 34 s on 4 vCPUs (AMD EPYC).", "r²SCAN+rVV10 single point (12 atoms, 144 k-points): 49 s on 4 vCPUs (AMD EPYC).", "Together these used 5.5 vCPU-minutes."]}}